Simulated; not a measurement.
{"formula": "BaPd6Ga12", "space_group": "R-3m", "property": "orbital make-up of the electronic states", "method": {"name": "r²SCAN, with Löwdin's projections of the states", "program": "our DFT code", "known_error": "In our tests on 61 crystals, our DFT code and VASP agreed within 0.05 eV on a centre and 1 point on a share nine times in ten, but another choice of orbitals often changes a share by 10 to 60% of itself, and typically moves a centre by 0.1 eV, or by 0.3 for an early metal's d and 0.7 for a metal's p."}, "notes": ["Our DFT code projects the states on free atoms' orbitals, made orthogonal by Löwdin's method, and our own script averages over energy, so counts and shares are approximate.", "A shell's centre is the mean energy of the middle 80% of its filled states, over all its element's atoms, and its marks are the means around their 10% and 90% points. Its count includes its share of the bonds, so a formally empty shell has one too.", "Energies are from the Fermi level, and states are counted down to −12 eV, or −17 for Ba 5p, Ga 4s and Ga 4p. A shell may have gaps between its marks, so its centre is a mean and needn't be a level. Weight in a distant band can pull a mark far out, and the centre too.", "Densities of states are of both spins, and are converged to about 5%, except beside narrow peaks and in dips. Those at the Fermi level are averaged over about 0.1 eV, so beside a steep edge they take in its tail.", "The rest of the states lies in shells that aren't named, such as most elements' outer s, or in no orbital, as between the atoms. Most metals' empty p shells aren't projected on, so their neighbours' counts and shares take in part of that weight.", "The empty d shell of Ba is projected on for the shares, and not for the counts.", "The d shell of Ba is wide enough to take in part of the neighbours' states, so its weight at the Fermi level can be too high.", "These states are calculated without spin–orbit coupling, which would split Ba 5p."], "values": {"filled_shells": {"Ba 5p": {"electrons_per_atom": 5.9, "centre_eV": -13.91, "lower_mark_eV": -14.0, "upper_mark_eV": -12.8}, "Pd 4d": {"electrons_per_atom": 9.2, "centre_eV": -3.9, "lower_mark_eV": -5.7, "upper_mark_eV": -2.4}, "Ga 4s": {"electrons_per_atom": 1.1, "centre_eV": -6.58, "lower_mark_eV": -9.6, "upper_mark_eV": -1.7}, "Ga 4p": {"electrons_per_atom": 2.1, "centre_eV": -3.79, "lower_mark_eV": -8.4, "upper_mark_eV": -0.7}}, "states_at_the_fermi_level_per_eV_per_atom": 0.26, "mean_states_per_eV_per_atom_in_ranges_from_the_fermi_level": {"−1.5 to 0 eV": 0.32, "−0.3 to 0 eV": 0.3, "0 to 0.3 eV": 0.33, "0 to 1.5 eV": 0.3}, "shares_at_the_fermi_level_percent": {"Ga 4p": 54, "Ga 4s": 18, "Pd 4d": 17, "Ba 5d": 5, "the rest": 6}, "states_at_the_fermi_level_per_eV_per_atom_of_its_element": {"Ba 5d": 0.23, "Pd 4d": 0.14, "Ga 4s": 0.075, "Ga 4p": 0.23}}, "structure": {"cell": {"a": 11.31, "c": 9.015}, "sites": [["Ba", "3a", 0, 0, 0], ["Pd", "18h", 0.1422, 0.8578, 0.5716], ["Ga", "18g", 0.3885, 0, 0.5], ["Ga", "18h", 0.0858, 0.9142, 0.3203]], "relaxed_in": "r²SCAN", "starting_structure": "a calculated one from the Alexandria database"}, "ground_state": {"method": "r²SCAN", "program": "our DFT code", "energy_above_hull_meV_per_atom": 42, "magnetic_order": "none"}, "notes_on_the_results": {"notes": ["Within 1.5 eV of the Fermi level the density of states, per eV and atom and averaged over about 0.1 eV, is highest (0.42) at the upper end of that range. Within 1.5 eV of the Fermi level it is lowest (0.24) at +0.95 eV."]}, "run_times": {"this_property": ["Our DFT code, r²SCAN single point with density of states, 2 runs (19 atoms, 6×6×6 k-mesh, 10×10×10 k-mesh for the density of states): 90 s to 1.9 min each on 16 vCPUs (Intel Xeon).", "Of these, the runs added for the analysis of the shells (methods run: r²SCAN) used 31 vCPU-minutes.", "Of these, the runs added for the analysis of the Fermi level (methods run: r²SCAN) used 24 vCPU-minutes.", "A calculation may also rest on runs that weren't added for it."]}}